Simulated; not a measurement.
{"formula": "SrIrO3", "space_group": "Pnma", "property": "relaxed structure and formation energy", "method": {"name": "r²SCAN", "program": "Our DFT code, and our DFT code for spin–orbit coupling, in r²SCAN's locally collinear form", "known_error": "On oxides and halides in our tests, it missed measured formation enthalpies by 0.07 eV per atom and volumes by 1% on average. Its competing phases and elements may have used any of our builds. Put on one zero, their energies agreed within 0.13 meV per atom in nine of ten, but about one magnetic run in fifty ended in another state."}, "notes": ["A learned potential took the relaxation's first steps, and DFT finished it. No distortion of lower symmetry was looked for, except any that an order of spins or orbitals brings, so the crystal may be unstable against one.", "The values with spin–orbit coupling rest on a further run, with no atom moved and the spins started along c. All the others leave it out. In our tests on six compounds, our DFT code and VASP differed by 0.01 eV per atom on average in the coupling's effect on the formation energy.", "The hull is built from a list of measured and predicted phases of these elements, in the same method. Most of those were relaxed by a learned potential and then loosely by DFT, which in a few left the potential's cell as it was.", "In our tests the cohesive energies of 22 transition metals missed by 0.4 eV per atom on average, and a compound carries its elements' errors in proportion.", "The states at the Fermi level are averaged over about 0.1 eV.", "A label such as O1 counts that element's sites, in the structure's order.", "The formation energy is relative to fcc Sr (ferromagnetic in r²SCAN, unlike the real metal; the moments lower that metal by about 8 meV per Sr atom), fcc Ir and O₂ molecules.", "A real form can lie above another if it is made at high pressure or temperature. DFT can also misrank two forms, as r²SCAN puts rutile above anatase, and hcp Co above bcc.", "Without a U, r²SCAN can turn an insulating oxide or halide with moments into a metal.", "r²SCAN can give a metal moments that are too large, or that the real one lacks, and can choose the wrong order."], "caution": "Some of these results are doubtful; see the notes after them.", "structure": {"cell": {"a": 5.594, "b": 7.883, "c": 5.581}, "sites": [["Sr", "4c", 0.0381, 0.25, 0.4932], ["Ir", "4a", 0, 0, 0], ["O", "4c", 0.4874, 0.25, 0.5751], ["O", "8d", 0.208, 0.5385, 0.7078]], "relaxed_in": "r²SCAN", "before_relaxation": {"source": "a calculated one from the Materials Project", "space_group": "Pnma", "cell": {"a": 5.689, "b": 7.944, "c": 5.642}, "sites": [["Sr", "4c", 0.0417, 0.25, 0.4899], ["Ir", "4a", 0, 0, 0], ["O", "4c", 0.4844, 0.25, 0.5827], ["O", "8d", 0.2123, 0.5445, 0.7117]]}}, "values": {"formation_energy_eV_per_atom": -1.795, "energy_above_hull_meV_per_atom": 50, "cohesive_energy_eV_per_atom": 5.28, "band_gap_eV": 0.0, "states_at_fermi_level_per_eV_per_atom": 0.4, "unenhanced_sommerfeld_coefficient_mJ_per_K2_per_mol_of_atoms": 0.94, "density_g_per_cm3": 8.85, "volume_Å3_per_atom": 12.3, "magnetic_order": "ferromagnetic", "kind_of_order_is_decided_in_this_method": true, "net_moment_μB_per_formula_unit": 0.99, "formation_energy_with_spin_orbit_eV_per_atom": -1.828, "band_gap_with_spin_orbit_eV": 0.0, "dimensions_of_bonding": 3, "is_polar": false, "nearest_neighbours_Å": {"Ir–O": 2.02, "Sr–O": 2.43}, "neighbours": {"Sr": "10 O (8 at 2.43 to 2.74 and 2 at 3.11 to 3.18 Å) [2 more O at 3.37 Å]", "Ir": "6 O (2 at 2.02 and 4 at 2.03 Å) [IrO₆ octahedron]", "O1": "2 Ir at 2.02 Å (156° apart) and 4 Sr (2 at 2.43 to 2.55 and 2 at 3.11 to 3.18 Å)", "O2": "2 Ir at 2.03 Å (154° apart) and 3 Sr (1 at 2.44, 1 at 2.71 and 1 at 2.74 Å)"}, "shortest_distances_of_other_pairs_Å": {"Sr–Ir": 3.25, "Sr–Sr": 3.9, "Ir–Ir": 3.94}, "lowest_mixture_of_other_formulas": [{"formula": "Sr5Ir3O12", "space_group": "P-62m", "share_of_atoms": 0.8, "formation_energy_eV_per_atom": -2.079, "structure_is_by_analogy": true}, {"formula": "IrO2", "space_group": "P4_2/mnm", "share_of_atoms": 0.18, "formation_energy_eV_per_atom": -0.949, "structure_is_from": "the Materials Project"}, {"formula": "Ir", "share_of_atoms": 0.02}], "energy_above_that_mixture_meV_per_atom": 39}, "measured": ["Measurements find no magnetic order, down to a low temperature, from the magnetic susceptibility, on a polycrystal (Pallecchi et al., arXiv:1601.05667, 2016).", "The measured Sommerfeld coefficient is 3 mJ/K² per mole of formula units (quoted by Zheng et al., arXiv:1603.08999, 2016).", "Measured: Sommerfeld coefficient 0.6 mJ/(K² mol of atoms)."], "notes_on_the_results": {"notes": ["Through its 10 O, Sr shares faces with 2 Sr and 4 Ir, edges with 4 Sr and 4 Ir, and corners with 8 Sr. Through its 6 O, Ir shares faces with 4 Sr, edges with 4 Sr, and corners with 6 Ir (Ir–O–Ir 154 to 156°).", "The crystal lies 50 meV per atom above another structure of this formula, one built by analogy with a form of CaIrO₃, in space group Cmcm. That structure has a formation energy of −1.845 eV per atom and 12.3 Å³ per atom, and is listed with 10 atoms in its primitive cell. On its own mesh of k-points, that structure's gap is zero in r²SCAN (a full calculation may find another magnetic order, and a gap that differs by about 1 eV).", "The relaxed crystal is itself among the listed phases, one from the Materials Project, and the Materials Project or the COD lists a sample in its space group.", "Its states at the Fermi level have no value with spin–orbit coupling, since the ground state and the further runs with it and without it don't all have the same net moment, which may or may not be the coupling's doing.", "The moments vanish in a run with spin–orbit coupling, so the magnetic order that is given may exist only without it.", "The run with the coupling was started afresh, and also from larger moments. The starts ended within 0.1 meV per atom of each other, and the first is given.", "With spin–orbit coupling, Ir's spin density can point many ways within each atom, and r²SCAN has no unique form for that. The run with it takes the locally collinear form, which follows the spin's direction at each point. The gap and Ir's spin can depend strongly on that choice, and on the code. The projected form, which is our DFT code's default and takes only the spin along one axis, tends to give narrower gaps, and the multicollinear form wider ones. None is known to be the most accurate. We haven't tested this form's energies or densities of states against another code."]}, "run_times": {"relaxation_and_ground_state": ["Our DFT code, r²SCAN single point, 19 runs: from 10 s (20 atoms, 120 k-points, spin-polarised, light settings) to 4.1 min (40 atoms, 60 k-points, spin-polarised, light settings) on 4 vCPUs, summing to 19 min.", "Our DFT code, r²SCAN single point, 4 runs (spin-polarised): from 17 s (20 atoms, 350 k-points) to 64 s (40 atoms, 200 k-points) on 16 vCPUs (AMD EPYC), summing to 2.8 min.", "Our DFT code, r²SCAN relaxation (20 atoms, 150 k-points, spin-polarised, 6 steps): 1.8 min on 4 vCPUs (Intel Xeon).", "Our DFT code, r²SCAN relaxation, 4 runs (spin-polarised): from 19 s (20 atoms, 350 k-points, 4 steps) to 3.0 min (40 atoms, 100 k-points, 9 steps) on 16 vCPUs, summing to 4.3 min.", "Our DFT code, r²SCAN single point, 3 runs (spin-polarised, light settings): from 2.2 min to 7.0 min (both of those: 20 atoms, 120 k-points) on 4 vCPUs, summing to 12 min.", "Our DFT code, r²SCAN single point with band energies (20 atoms, 400 k-points, bands at 176 k-points, spin-polarised): 44 s on 16 vCPUs (Intel Xeon).", "Our DFT code, r²SCAN single point with band energies (20 atoms, 400 k-points, bands at 19 k-points, spin-polarised): 94 s on 4 vCPUs (Intel Xeon 6975P-C).", "Our DFT code, r²SCAN single point (20 atoms, 72 k-points, with the density of states on a finer mesh, spin-polarised): 4.9 min on 4 vCPUs (Intel Xeon).", "Our DFT code, r²SCAN+SOC single point, 2 runs (20 atoms, 72 k-points, with the density of states on a finer mesh): 21 to 41 min each on 4 vCPUs (Intel Xeon).", "Together these used 8.9 vCPU-hours."]}}